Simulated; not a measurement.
{"formula": "NaGdCl4", "space_group": "P-1", "property": "Mössbauer parameters", "of": {"nucleus": "155Gd"}, "method": {"name": "r²SCAN+rVV10", "program": "dft", "known_error": "In our tests its isomer shifts missed 17 measured ones by 0.02 mm/s on average, of a range of 0.7."}, "notes": ["The parameters are for atoms at rest. Velocities are for the γ ray of 86.5 keV. The coupling is eQVzz, for the ground level's tabulated quadrupole moment Q of +1270 mb (Stone, IAEA, INDC(NDS)-0833, 2021).", "The isomer shift is against a source in SmPd₃, from the density at the nucleus by a straight line that is fitted to the measured shifts of 17 sites. Thirteen of those sites are in closely related silicides, and none is in an oxide. In our tests on three metals, Vzz was 0.4 to 1.6 times the measured one.", "Spin–orbit coupling is left out, which can move the gradients at and beside Gd. In our tests it moved some heavy elements' by next to nothing, and Bi's in Bi₂Se₃ by over half.", "The gradients are those of the magnetic state, whose order, uneven filling of the orbitals or slight distortion can give a site a gradient or an asymmetry that the structure's symmetry forbids.", "The remaining notes are on the crystal's structure and ground state.", "The gap of a halide in r²SCAN+rVV10 is typically 25 to 35% too narrow, by our tests.", "r²SCAN+rVV10 can choose the wrong magnetic order, or give one to a crystal that really has none."], "caution": "The crystal's structure or ground state is in some doubt; see the notes after the results.", "structure": {"cell": {"a": 6.517, "b": 6.684, "c": 6.936, "alpha": 89.78, "beta": 88.49, "gamma": 80.25}, "sites": [["Na", "2i", 0.2234, 0.1899, 0.0434], ["Gd", "2i", 0.2114, 0.7014, 0.443], ["Cl", "2i", 0.0589, 0.497, 0.7504], ["Cl", "2i", 0.0861, -0.0042, 0.7177], ["Cl", "2i", 0.3987, 0.7833, 0.1233], ["Cl", "2i", 0.4221, 0.3032, 0.3836]], "relaxed_in": "r²SCAN+rVV10", "starting_structure": "a calculated one from the Materials Project"}, "values": {"sites": {"Gd": {"isomer_shift_mm_per_s": 0.57, "quadrupole_coupling_mm_per_s": -3.15, "Vzz_1e21_V_per_m2": -7.16, "asymmetry": 0.72, "Vzz_axis": "at 25° to its shortest bond (to Cl)"}}}, "ground_state": {"method": "r²SCAN+rVV10", "program": "dft", "energy_above_hull_meV_per_atom": 8, "magnetic_order": "antiferromagnetic", "kind_of_order_is_decided_in_this_method": false}, "notes_on_the_results": {"notes": ["No hyperfine field is given, since in our tests at Eu and Gd its contact part was 3 to 8 times the whole measured field.", "The remaining notes are on the crystal's structure and ground state.", "The magnetic order is undecided, since the lowest states are too close to rank with confidence."]}, "run_times": {"this_property": ["r²SCAN+rVV10 single point with electric field gradients (24 atoms, 72 k-points, spin-polarised): 52 s on 16 vCPUs (AMD EPYC)."]}}